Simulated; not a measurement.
{"formula": "Cs3PmDy2Te6", "space_group": "C2/m", "property": "refractive index and optical absorption", "method": {"name": "r²SCAN+rVV10 by independent particles, moved to HSE06's gap, without excitons, local fields, phonons or spin–orbit coupling", "program": "our DFT code", "known_error": "We have no test with 4f electrons held in the core, and in our tests on 54 other crystals with direct gaps over 1.2 eV, it missed the refractive index measured below the gap by 3% on average."}, "notes": ["If p, d or f levels of Te form a band edge, spin–orbit coupling mixes them, which can brighten a weak or forbidden transition, though not one that parity forbids. The 4f electrons of Pm and Dy are held in the core, so every transition from or to them is missing, and the real crystal can absorb light below these onsets.", "The onsets share the error of HSE06's gap. In our tests on six semiconductors with 4f electrons in the core, HSE06's gap was narrower than the measured one, mostly an edge of absorption, by 0.35 eV on average and by up to 0.6.", "Coordinates of k are in the reciprocal axes of the conventional cell.", "The remaining notes are on the crystal's structure and ground state.", "Pm and Dy are calculated as trivalent, with their 4f electrons held in the core, so those moments and levels are left out. Their PAW files are pslibrary's, regenerated with an added f projector that was set by agreement with VASP.", "The gap in r²SCAN+rVV10 is typically 20 to 30% too narrow, by our tests.", "With spin–orbit coupling a gap in r²SCAN+rVV10 is usually too narrow, so it needn't be nearer the real one than the gap without.", "The ground state's values with spin–orbit coupling are our DFT code's without it, plus the changes that VASP finds in r²SCAN, since our DFT code can't add it with our PAW files that hold 4f electrons in the core."], "caution": "Some of these results are doubtful; see the notes after them.", "structure": {"cell": {"a": 7.837, "b": 13.575, "c": 9.239, "beta": 106.43}, "sites": [["Cs", "2a", 0, 0, 0], ["Cs", "4g", 0, 0.3357, 0], ["Pm", "2d", 0, 0.5, 0.5], ["Dy", "4h", 0, 0.1669, 0.5], ["Te", "4i", 0.2243, 0, 0.692], ["Te", "8j", 0.2342, 0.3302, 0.6931]], "relaxed_in": "r²SCAN+rVV10", "starting_structure": "a calculated one from the Alexandria database"}, "values": {"refractive_index_at_long_wavelengths": 2.48, "electronic_permittivity": 6.14, "refractive_index_at_589_nm": 2.78, "refractive_index_at_589_nm_by_polarisation": {"perpendicular to the ab plane": 2.63, "along b": 2.85, "along a": 2.85}, "birefringence_at_long_wavelengths": 0.118, "birefringence_at_589_nm": 0.225, "abbe_number": null, "onset_of_direct_absorption_at_1_per_μm_eV": 2.74, "onset_above_band_gap_eV": 0.86, "onset_of_direct_absorption_at_10_per_μm_eV": 2.83, "direct_absorption_at_589_nm_per_μm": 0, "efficiency_of_an_ideal_solar_cell_0.5_μm_thick_by_direct_absorption_percent": 5.4}, "ground_state": {"method": "r²SCAN+rVV10", "program": "our DFT code", "energy_above_hull_meV_per_atom": 2, "magnetic_order_without_4f_moments": "none"}, "notes_on_the_results": {"notes": ["Every transition is moved up by 0.42 eV, which makes the least direct gap 2.49 eV, as in HSE06. The band gap in HSE06 is 1.88 eV, and without phonons nothing is absorbed between the two.", "The transition across r²SCAN+rVV10's least direct gap, at a point near k = (0.51, 0.3, −0.45), is forbidden or nearly so: its Kane energy 2|p|²/m is under 0.01 eV. The first transition at that point whose mean Kane energy is 1 eV or more lies 0.33 eV higher.", "The polarisations' onsets lie close together: their spread, from where one reaches 1 per μm to where all do, is 0.02 eV.", "Up to 9 eV, the mean ε₂, smoothed by 0.1 eV, has peaks of 10 at 3.2 eV and 9.0 at 5.2 eV.", "The mean index rises by 0.3973 from 656 to 486 nm, for an Abbe number of 4.5, which doesn't count, since the crystal absorbs at or near those wavelengths.", "Sunlight (AM1.5G) offers 17.6 mA/cm² above the band gap of 1.88 eV, of which a film 500 nm thick on a mirror, with no reflection at its front, absorbs 3.8 by direct transitions. With only the radiative loss of a perfect absorber with that gap, a film's efficiency would be 5.4%. With so indirect a gap a real film also absorbs with a phonon's help, as silicon does, and could be far more efficient.", "Spin–orbit coupling, which is left out, narrows the least direct gap by an estimated 0.13 eV, and may move the onsets by as much.", "The remaining notes are on the crystal's structure and ground state.", "The ground state's band edges weren't searched for again with spin–orbit coupling, so its gap with that may be too wide."]}, "run_times": {"this_property": ["Our DFT code, HSE06 single point with band energies (12 atoms, 3×3×3 k-mesh, bands at 8 k-points): 8.1 min on 16 vCPUs (Intel Xeon).", "Our DFT code, r²SCAN+rVV10 single point with independent-particle optics (12 atoms, 36 k-points, 172 bands, k·p interpolation between the k-points): 3.5 min on 4 vCPUs (Intel Xeon).", "Our DFT code, r²SCAN+rVV10 single point with independent-particle optics (12 atoms, 36 k-points, 1 k-point for the optics, 41 empty bands): 57 s on 4 vCPUs (Intel Xeon).", "Together these used 2.4 vCPU-hours."]}}